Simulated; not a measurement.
{"formula": "YGaS3", "space_group": "Ama2", "property": "point defect", "of": {"defect": "interstitial Ga"}, "method": {"name": "r²SCAN+rVV10 supercell at one k-point, searched from several starting structures in PBEsol, corrected for its size, and set against HSE06's band edges", "program": "VASP 6.6.1, with our DFT code for the band edges and the permittivity, and pydefect 0.10.1 for the correction"}, "notes": ["Charges from +3 to +1 were calculated, in a supercell of 50 atoms whose images lie 10.0 Å apart. There, at one mean-value k-point, away from Γ, VASP relaxed nine defect structures with PBEsol, and then, with r²SCAN+rVV10, the best at each charge that the defect held. A relaxation stops, often at its first step in the second functional, once it is predicted to gain under 4 meV more in the first or 8 meV in the second, and that gain is counted. One that runs out of steps may have up to 50 meV left. The size correction (after Kumagai and Oba) uses a static permittivity of 5.8 to 11.4 by axis.", "The remaining notes are on the crystal's structure and ground state.", "The gap in r²SCAN+rVV10 is typically 20 to 30% too narrow, by our tests."], "caution": "Some of these results are doubtful; see the notes after them.", "structure": {"cell": {"a": 3.861, "b": 20.722, "c": 6.328}, "sites": [["Y", "4b", 0.25, 0.1698, 0], ["Ga", "4b", 0.25, 0.3834, 0.0646], ["S", "4b", 0.25, 0.0713, 0.7063], ["S", "4b", 0.25, 0.2822, 0.2301], ["S", "4b", 0.25, 0.39, 0.7133]], "relaxed_in": "r²SCAN+rVV10", "starting_structure": "a calculated one from the Alexandria database"}, "values": {"host_band_gap_eV": 2.85, "stable_charges": [3, 1], "further_charges_may_be_stable": true, "transition_levels": [{"charges": "+3/+1", "above_valence_band_eV": 0.79, "below_conduction_band_eV": 2.06}], "formation_energy_with_fermi_level_at_valence_band_top_eV": {"+3": -2.5, "+2": -1.61, "+1": -0.93}, "formation_energy_with_fermi_level_in_mid_gap_eV": 0.5, "growth_for_these_energies": {"favours_the_defect": "most", "chemical_potentials_from_elements_at_0_K_eV": {"Ga": -0.57}, "in_equilibrium_with": ["the phases into which the crystal would decompose, in its place", "solid Ga₂S₃ from the Materials Project", "solid GaS from the Materials Project"]}, "opposite_growth": {"chemical_potentials_from_elements_at_0_K_eV": {"Ga": -2.01}, "in_equilibrium_with": ["the phases into which the crystal would decompose, in its place", "solid Y₃GaS₆ from the Materials Project", "solid YS₂ (structure by analogy)"], "adds_to_formation_energy_eV": 1.44}, "capture_of_a_carrier": {"charge_before": 3, "captures": "electron", "zero_phonon_line_eV": 1.95, "relaxation_energy_eV": 0.85, "mean_phonon_energy_meV": 24, "huang_rhys_factor": 36.2, "classical_barrier_to_nonradiative_capture_eV": 0.35, "emission_peak_if_radiative_eV": 1.1, "emission_width_at_300_K_eV": 0.51}}, "ground_state": {"method": "r²SCAN+rVV10", "program": "our DFT code", "energy_above_hull_meV_per_atom": 63, "magnetic_order": "none"}, "notes_on_the_results": {"notes": ["Aligned by the mean electrostatic potential, HSE06's valence-band top lies 0.38 eV below r²SCAN+rVV10's, and its conduction-band bottom 0.24 eV above r²SCAN+rVV10's, whose gap is 2.22 eV with the supercell's settings. Unless it is said below, a deep level stays put while those edges move, so its depth changes by that edge's shift.", "The level (+3/+1) takes more than one electron at once (negative U), and there the charge +2 lies 0.10 eV higher. It isn't known whether the defect can turn negative.", "At a charge of +3, it has 4 S at 2.38 Å. At a charge of +1, it has 3 S at 2.74 Å, and one S atom has moved 1.1 Å away from it.", "These energies put the crystal 63 meV per atom above its competing phases of other formulas, so it is taken as level with them, which narrows the chemical potentials' range or fixes them. From its element at 0 K, whatever else that would form, it costs 0.57 eV less.", "At a charge of +3 the defect can capture an electron from the conduction-band bottom, which frees 1.95 eV. The atoms then move, by 4.8 amu^½ Å in mass-weighted distance, and give 0.85 eV to phonons, so the emission peaks at 1.10 eV. Of that relaxation, 0.17 eV is the correction for the cell's size, mostly for the ions' polarisation beyond it. The motion and its forces are only those within the cell. By the forces that set off that motion, the phonons' mean energy is 24 meV, and so the Huang–Rhys factor is 36. That makes the band 0.33 eV wide at half its height in the cold, and 0.51 eV at 300 K. The two states' parabolas cross 0.35 eV up, which is the classical barrier to capture without light. Any error in HSE06's gap passes into these energies. This capture is at the level (+3/+2), 0.89 eV above the valence-band top and 1.95 eV below the conduction-band bottom. That isn't among the levels above, since the state at a charge of +2 misses being stable by 0.10 eV where it comes nearest. In that state, with one unpaired electron and 43% of the atoms' spin on one Ga, it has 4 S at 2.54 to 2.74 Å. Stiff modes rule the phonons' mean energy, so the Huang–Rhys factor is a lower bound. In our tests in GaN, this method's emission peaks were 0.15 to 0.9 eV too low.", "At a charge of +3 at least one starting structure didn't settle, or rearranged the whole cell, and is left out.", "These further numbers aren't settled. With a calculated band mass of 0.56 free-electron masses, a hydrogen-like model would bind the electron at a charge of 0 by roughly 0.096 eV.", "No charge more negative than +1 was calculated. The defect may rearrange again to take more carriers, so which of those are stable isn't known.", "These numbers aren't settled, and are only for information. With the Fermi level at the valence-band top, the formation energy came out at 1.82 eV or less at a charge of 0. A bound isn't a run's energy, but that of the next charge with a weakly bound carrier added.", "With the Fermi level less than 0.93 eV above the valence-band top its energy is below zero, so it would form until it had pushed the Fermi level back. No growth is in equilibrium with so unstable a crystal. Its own atoms' chemical potentials are on average 0.06 eV higher than those that are used, and one element's may be many times that, which would shift the formation energies, but not the levels.", "The size correction reaches 2.0 eV, so the energy at a charge of +3 is less sure. Each charge's spin was chosen at a k-point that splits degenerate levels, and in PBEsol unless another came close there, so a higher one may be the true one. Only its likeliest places were calculated, so a lower one may have been missed. Only the nearest neighbours are listed, so longer bonds may be left out. HSE06 often makes so wide a gap too narrow, by a few tenths of an eV or, in the widest, by over 2 eV, so levels may lie further from one edge or both than is given, and one just inside the true gap may be missed. The edges' error also passes into the formation energies of charged states, and of those with a shallow or localised carrier."], "on_the_method": {"known_error": "This sort of defect wasn't checked systematically, but donors' levels deeper than 0.1 eV were 0.4 eV from measured ones on average, and anion vacancies' 0.6 eV; formation energies were 0.5 eV off for Schottky and Frenkel pairs, nearly all in halides, and a like calculation of neutral oxygen vacancies was 0.8 eV off."}}, "run_times": {"this_property": ["Our DFT code, r²SCAN single point, 2 runs (10 atoms): 8 s (36 k-points) and 15 s (144 k-points) on 4 vCPUs (AMD EPYC).", "Our DFT code, r²SCAN single point with band energies, 2 runs (10 atoms, 36 k-points): 12 s (bands at 9 k-points) and 25 s (bands at 61 k-points) on 4 vCPUs (AMD EPYC).", "Our DFT code, HSE06 single point with band energies (10 atoms, 36 k-points, bands at 1 k-point): 29 s on 16 vCPUs (AMD EPYC).", "Our DFT code, r²SCAN single point with band energies (10 atoms, 72 k-points, bands at 4 k-points): 17 s on 4 vCPUs (Intel Xeon).", "Our DFT code, r²SCAN DFPT Γ-point phonons, permittivity and Born charges with their ground state (10 atoms, 60 k-points, further k-points of its own for the field's response): 22 s on 16 vCPUs (AMD EPYC).", "pydefect, finite-size charge corrections, 14 runs: 1 to 3 s each on 4 vCPUs (AMD EPYC), summing to 29 s.", "Its runs, timed or not, include those on the perfect crystal, and any on an element, but not those behind its hull of competing phases."]}}